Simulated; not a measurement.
{"material": "amorphous H₃₇B₃₆Si₂₇ at 2.069 g/cm³", "family": "covalent amorphous films", "design": {"base": "B", "second": "H", "second_percent": 37, "third": "Si", "third_percent": 27, "fourth": null, "fourth_percent": 0, "packing": 100}, "nominal_atomic_percent": {"B": 36.0, "H": 37.0, "Si": 27.0}, "method": "One cell of this glass, which learned potentials quenched from the melt and DFT then relaxed. One cell's values scatter about the glass's. Springs hindered gas molecules from forming while it was hot, and where there is Si they also hinder any O from bonding to C or H. The density is an input. So fast a quench leaves far more dangling bonds than a real film has, and the composition may really crystallise or unmix. VASP then calculated the cells in r²SCAN+rVV10 at one k-point, without spin. A cell counts as relaxed if no force is over 0.15 eV/Å. A learned potential proposes how the ions follow a strain or a field, and directions in which it slides are pinned. That can leave one cell's modulus a fifth too high. The moduli are Voigt's averages, an upper bound. Neighbours are counted within 0.4 Å of the sum of their covalent radii but not across four-membered rings, and their means are over the atoms other than hydrogen. The mean bond length averages each kind of bond's median, and leaves out bonds to hydrogen. The formation energy is from the elements' crystals and molecules, whose runs had their own cutoff and k-meshes, with no correction. The electrons' responses are plain r²SCAN's. The spectrum is of independent electrons on a finer mesh, with the empty bands raised by HSE06's shift. The index is at 633 nm, from ε∞ in a finite field, with that spectrum's dispersion. A defect's absorption can pull a cell's index below √ε∞.", "check_against_measurements": {"summary": "Against measurements on deposited films, at their measured densities, this method's mean error, and its root-mean-square error in a change, were: Young's modulus 15% high and 31% (9 cases, and 4 with no value); index 31% high and 76% (10 cases, and 7 with no value); dielectric constant κ 4% low and 23% (13 cases, and 1 with no value). Over amorphous materials of all sorts, they were 1% high and 2% for 50 bond lengths, and 1% high and 13% for 53 coordination numbers. The index did no better than predicting no change. No formation energy or thermal conductivity was compared.", "properties": {"Young's modulus": {"bar": "missed, with an error in a change of 31%, against a bar of 22% and 143% for predicting no change", "least_change_taken_as_resolved": "37%"}, "dielectric constant κ": {"bar": "missed, with an error in a change of 23%, against a bar of 15% and 40% for predicting no change", "least_change_taken_as_resolved": "27%"}, "mean bond length": {"bar": "missed, with an error in a change of 2.7% among films, against a bar of 2% and 22% for predicting no change", "least_change_taken_as_resolved": "4%"}, "mean coordination number": {"bar": "missed, with an error in a change of 13% (15% among films), against a bar of 10% and 69% for predicting no change", "least_change_taken_as_resolved": "17%"}}, "failed": {"refractive index": "an error in a change of 76%, against a bar of 3.5% and 18% for predicting no change"}}, "atoms_in_the_cell": {"B": 50, "H": 50, "Si": 37}, "density_g_per_cm3": 2.069, "youngs_modulus_gpa": 113.48, "mean_coordination": 5.115, "mean_bond_length_angstrom": 1.955, "formation_energy_ev_per_atom": 0.148, "pressure_gpa": 6.647, "refractive_index": 3.374, "bulk_modulus_gpa": 83.774, "shear_modulus_gpa": 44.529, "electronic_dielectric_constant": 9.917, "hse06_gap_between_levels_at_gamma_ev": 0.706, "failures": ["It gave no ions' response. The learned potential, which proposes the ions' moves, kept sliding into other minima."], "structure_from_the_learned_potential": {"cubic_cell_side_angstrom": 10.937, "positions_angstrom": {"B": [[7.42, 2.829, 1.245], [8.897, 8.365, 3.185], [3.762, 8.735, 0.02], [9.848, 8.436, 4.77], [5.217, 2.029, 2.905], [0.711, 6.5, 3.553], [6.997, 10.934, 3.905], [8.073, 6.753, 3.174], [6.785, 1.356, 0.6], [3.94, 6.688, 8.799], [4.112, 7.135, 10.431], [3.248, 9.857, 9.75], [8.68, 4.86, 7.785], [7.626, 1.555, 4.451], [2.674, 6.306, 9.949], [5.714, 2.561, 1.216], [5.89, 1.192, 4.434], [10.418, 5.37, 3.487], [0.818, 8.008, 2.752], [2.065, 9.082, 10.779], [0.524, 3.501, 4.452], [8.208, 1.351, 1.525], [5.405, 0.889, 1.486], [0.345, 1.785, 4.173], [6.996, 0.071, 1.944], [9.055, 7.152, 1.867], [10.291, 8.264, 1.906], [3.023, 9.345, 8.139], [1.424, 7.686, 9.727], [8.288, 0.749, 3.078], [5.524, 0.216, 3.043], [8.648, 7.267, 4.68], [1.738, 8.232, 7.934], [6.446, 3.397, 2.558], [2.267, 6.667, 8.358], [2.594, 7.493, 0.221], [8.75, 2.176, 5.578], [0.533, 7.961, 4.435], [8.039, 2.55, 2.952], [10.586, 9.083, 3.386], [10.303, 6.572, 4.87], [6.393, 2.788, 4.149], [9.094, 5.563, 2.445], [10.67, 6.439, 2.012], [5.638, 4.037, 7.479], [8.877, 5.62, 4.191], [3.378, 7.771, 7.609], [4.292, 8.491, 9.142], [1.644, 9.451, 9.149], [10.422, 2.477, 5.506]], "H": [[10.316, 3.194, 1.001], [8.985, 3.202, 3.155], [9.303, 1.088, 0.882], [10.796, 4.114, 3.449], [7.127, 9.931, 4.515], [7.214, 9.959, 1.432], [6.454, 8.335, 1.36], [9.359, 4.34, 6.963], [2.31, 5.383, 1.884], [0.039, 2.648, 6.552], [8.24, 3.111, 6.117], [6.856, 1.006, 10.393], [0.756, 10.221, 8.95], [2.314, 7.005, 1.243], [0.308, 7.358, 9.978], [4.778, 9.911, 5.694], [5.15, 8.414, 4.874], [8.509, 7.275, 0.833], [6.505, 3.101, 7.303], [1.856, 8.376, 2.301], [3.819, 5.045, 3.274], [7.822, 7.35, 5.52], [3.752, 10.922, 9.875], [10.696, 10.248, 3.349], [2.526, 0.679, 0.955], [8.721, 4.735, 1.72], [4.107, 2.388, 3.052], [8.354, 4.78, 4.83], [3.858, 7.662, 6.534], [8.114, 9.198, 2.979], [10.584, 6.193, 5.954], [7.939, 3.628, 0.565], [4.686, 10.317, 3.164], [0.617, 0.374, 1.96], [4.527, 0.38, 0.887], [1.403, 9.614, 0.657], [9.329, 0.239, 3.23], [0.916, 8.322, 7.098], [10.29, 8.867, 0.839], [4.434, 9.197, 0.886], [3.309, 10.141, 7.312], [2.361, 5.229, 10.315], [6.805, 6.707, 3.102], [10.578, 1.542, 3.265], [0.261, 5.993, 1.055], [6.257, 4.567, 2.575], [6.533, 8.613, 6.137], [1.383, 8.172, 5.252], [4.724, 5.933, 8.358], [1.751, 5.957, 3.648]], "Si": [[4.099, 7.894, 3.991], [6.084, 9.286, 8.908], [1.492, 1.255, 10.77], [10.067, 6.247, 8.062], [4.987, 0.398, 6.009], [2.189, 9.515, 3.917], [6.375, 2.334, 8.858], [5.341, 5.914, 0.462], [1.973, 0.519, 2.544], [10.265, 0.452, 10.512], [0.63, 3.383, 0.235], [5.548, 7.356, 2.201], [5.34, 3.99, 5.483], [8.448, 3.318, 9.074], [7.092, 7.936, 7.339], [7.331, 8.515, 10.638], [3.304, 2.899, 5.492], [8.673, 0.647, 6.842], [10.006, 9.835, 6.197], [9.342, 9.349, 10.078], [0.978, 0.219, 5.458], [6.524, 0.311, 7.756], [2.176, 2.682, 3.466], [2.604, 1.918, 8.79], [1.132, 5.242, 7.642], [4.466, 3.804, 0.338], [4.368, 3.399, 8.994], [6.875, 5.629, 7.86], [9.35, 8.443, 7.937], [3.814, 5.608, 4.662], [7.216, 6.228, 10.12], [2.443, 3.981, 1.493], [9.313, 5.211, 9.96], [0.733, 3.268, 8.815], [1.796, 4.595, 5.559], [2.811, 1.003, 6.689], [9.931, 1.671, 8.604]]}}, "structure_relaxed_by_dft": {"cubic_cell_side_angstrom": 10.937, "positions_angstrom": {"B": [[7.48, 2.809, 1.091], [8.794, 8.397, 3.333], [3.768, 8.811, 0.108], [9.784, 8.366, 4.872], [5.245, 2.086, 2.719], [0.609, 6.488, 3.426], [6.952, 0.031, 3.854], [7.943, 6.764, 3.234], [6.845, 1.355, 0.446], [3.996, 6.711, 8.946], [4.167, 7.198, 10.566], [3.257, 9.849, 9.773], [8.675, 4.918, 7.856], [7.622, 1.559, 4.352], [2.728, 6.34, 10.104], [5.776, 2.567, 1.034], [5.893, 1.239, 4.342], [10.341, 5.358, 3.249], [0.704, 8.074, 2.754], [2.058, 9.104, 10.811], [0.868, 3.184, 4.808], [8.239, 1.307, 1.428], [5.452, 0.887, 1.362], [0.335, 1.679, 4.379], [7.015, 0.05, 1.829], [8.86, 7.309, 1.906], [10.138, 8.347, 1.982], [3.06, 9.291, 8.165], [1.455, 7.674, 9.815], [8.288, 0.742, 2.973], [5.521, 0.24, 2.911], [8.615, 7.172, 4.764], [1.778, 8.162, 7.992], [6.51, 3.396, 2.428], [2.315, 6.605, 8.499], [2.63, 7.544, 0.35], [8.645, 2.117, 5.575], [0.475, 7.894, 4.412], [8.1, 2.53, 2.815], [10.506, 9.097, 3.506], [10.279, 6.465, 4.771], [6.344, 2.835, 3.994], [8.902, 5.649, 2.361], [10.501, 6.564, 1.919], [5.617, 4.127, 7.351], [8.811, 5.563, 4.088], [3.416, 7.686, 7.691], [4.325, 8.496, 9.231], [1.671, 9.43, 9.165], [10.258, 2.564, 5.508]], "H": [[10.279, 2.987, 0.898], [9.062, 3.17, 3.035], [9.403, 1.027, 0.861], [10.808, 4.264, 3.179], [7.031, 9.976, 4.502], [7.249, 9.917, 1.343], [6.317, 8.56, 1.921], [9.067, 3.847, 7.403], [2.244, 5.212, 1.877], [10.562, 3.303, 6.416], [8.072, 2.962, 6.23], [6.954, 0.976, 10.253], [0.838, 10.27, 8.918], [2.416, 7.077, 1.41], [0.337, 7.345, 10.078], [4.936, 9.88, 5.69], [5.115, 8.307, 5.032], [8.22, 7.596, 0.95], [6.485, 3.172, 7.193], [1.711, 8.43, 2.244], [3.639, 5.026, 3.171], [7.814, 7.113, 5.631], [3.715, 0.011, 9.841], [10.685, 10.256, 3.549], [2.898, 0.352, 1.128], [8.486, 4.856, 1.61], [4.14, 2.504, 2.829], [8.321, 4.682, 4.708], [3.866, 7.51, 6.608], [8.019, 9.243, 3.201], [10.62, 5.98, 5.798], [8.036, 3.59, 0.387], [4.659, 10.352, 3.05], [0.715, 0.218, 1.928], [4.6, 0.402, 0.708], [1.363, 9.669, 0.646], [9.325, 0.222, 3.147], [1.01, 8.209, 7.093], [10.193, 9.018, 0.921], [4.406, 9.324, 0.973], [3.363, 10.052, 7.313], [2.478, 5.247, 10.486], [6.686, 6.671, 3.336], [10.629, 1.421, 3.417], [0.104, 6.234, 0.917], [6.343, 4.574, 2.396], [7.117, 8.869, 6.337], [1.342, 8.0, 5.234], [4.781, 5.917, 8.594], [1.653, 5.94, 3.449]], "Si": [[4.054, 7.836, 4.114], [6.008, 9.459, 8.914], [1.685, 1.69, 10.853], [10.158, 6.118, 7.949], [5.041, 0.396, 5.94], [2.21, 9.481, 3.979], [6.294, 2.455, 8.732], [5.376, 5.952, 0.592], [2.123, 0.294, 2.411], [10.496, 0.588, 10.547], [0.239, 3.842, 0.07], [5.523, 7.401, 2.331], [5.291, 3.987, 5.358], [8.388, 3.337, 9.108], [7.241, 7.998, 7.55], [7.539, 8.562, 10.229], [3.239, 2.829, 5.401], [8.71, 0.616, 6.859], [10.047, 9.766, 6.312], [9.635, 9.418, 10.146], [1.069, 0.034, 5.546], [6.53, 0.412, 7.7], [2.204, 2.396, 3.371], [2.737, 1.894, 8.761], [1.269, 5.131, 7.739], [4.441, 3.828, 0.274], [4.325, 3.561, 8.882], [6.845, 5.668, 7.917], [9.569, 8.341, 8.063], [3.743, 5.555, 4.56], [7.238, 6.214, 10.183], [2.241, 3.816, 1.38], [9.391, 5.261, 10.009], [0.756, 3.107, 8.79], [1.81, 4.697, 5.57], [2.893, 0.947, 6.673], [9.857, 1.641, 8.628]]}}, "run_times": ["melt and quenches on learned NEPs in LAMMPS, and an anneal on PET-MAD-S 1.6, 6 runs (134 to 137 atoms): 7,861 to 13,500 s each on 4 vCPUs (AMD EPYC).", "r²SCAN+rVV10 relaxation in VASP, 6 runs (134 to 137 atoms): 554 to 1,018 s each on 16 vCPUs (AMD EPYC, Intel Xeon).", "r²SCAN response to a field in VASP, 4 runs (134 to 137 atoms): 583 to 1,069 s each on 16 vCPUs (AMD EPYC, Intel Xeon).", "r²SCAN+rVV10 force constants in VASP, 3 runs (134 to 137 atoms): 417 to 792 s each on 16 vCPUs (AMD EPYC, Intel Xeon).", "r²SCAN+rVV10 elastic constants in VASP, 5 runs (134 to 137 atoms): 686 to 1,205 s each on 16 vCPUs (AMD EPYC, Intel Xeon).", "HSE06 levels in VASP, 4 runs (134 to 137 atoms): 51 to 103 s each on 16 vCPUs (AMD EPYC, Intel Xeon).", "r²SCAN optical spectrum in VASP, 4 runs (134 to 137 atoms): 234 to 413 s each on 16 vCPUs (AMD EPYC, Intel Xeon).", "r²SCAN+rVV10 force constants in VASP, with no result: 781 s on 16 vCPUs (AMD EPYC).", "r²SCAN+rVV10 elastic constants in VASP, with no result: 372 s on 16 vCPUs (AMD EPYC)."]}